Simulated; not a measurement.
{"formula": "Ba6Te5Se", "space_group": "C2/m", "property": "relaxed structure and formation energy", "method": {"name": "r²SCAN+rVV10", "program": "dft", "known_error": "On compounds with a large volume per atom in our tests, it missed measured formation enthalpies by 0.06 eV per atom and volumes by 1.7% on average. Its competing phases and elements may have used any of our builds. Put on one zero, their energies agreed within 0.13 meV per atom in nine of ten, but about one magnetic run in fifty ended in another state."}, "notes": ["A learned potential took the relaxation's first steps, and DFT finished it. No distortion of lower symmetry was looked for, except any that an order of spins or orbitals brings, so the crystal may be unstable against one.", "The values with spin–orbit coupling rest on a further run, with no atom moved. All the others leave it out.", "The hull is built from a list of measured and predicted phases of these elements, in the same method. Most of those were relaxed by a learned potential and then loosely by DFT, which in a few left the potential's cell as it was.", "A label such as Ba1 counts that element's sites, in the structure's order.", "The formation energy is relative to bcc Ba, trigonal Te and trigonal Se.", "Our list of phases has no other structure of this formula, so none was compared.", "The gap in r²SCAN+rVV10 is typically 20 to 30% too narrow, by our tests.", "With spin–orbit coupling a gap in r²SCAN+rVV10 is usually too narrow, so it needn't be nearer the real one than the gap without."], "values": {"formation_energy_eV_per_atom": -2.151, "energy_above_hull_meV_per_atom": 9, "cohesive_energy_eV_per_atom": 4.53, "band_gap_eV": 1.94, "gap_is_direct": false, "least_direct_gap_eV": 2.26, "density_g_per_cm3": 5.08, "volume_Å3_per_atom": 41.94, "magnetic_order": "none", "formation_energy_with_spin_orbit_eV_per_atom": -2.146, "band_gap_with_spin_orbit_eV": 1.69, "least_direct_gap_with_spin_orbit_eV": 2.03, "dimensions_of_bonding": 3, "is_polar": false, "nearest_neighbours_Å": {"Ba–Se": 3.38, "Ba–Te": 3.47}, "neighbours": {"Ba1": "1 Se at 3.38 Å and 5 Te (2 at 3.48, 2 at 3.49 and 1 at 3.57 Å) [BaSeTe₅ octahedron]", "Ba2": "1 Se at 3.38 Å and 5 Te (2 at 3.47, 2 at 3.49 and 1 at 3.54 Å) [BaSeTe₅ octahedron]", "Te1": "6 Ba (4 at 3.47 and 2 at 3.57 Å)", "Te2": "6 Ba (2 at 3.47, 2 at 3.49 and 2 at 3.54 Å)", "Te3": "6 Ba (2 at 3.48 and 4 at 3.49 Å)", "Se": "6 Ba at 3.38 Å"}, "lowest_mixture_of_other_formulas": [{"formula": "BaTe", "space_group": "Fm-3m", "share_of_atoms": 0.833, "formation_energy_eV_per_atom": -2.114, "structure_is_from": "the Materials Project"}, {"formula": "BaSe", "space_group": "Fm-3m", "share_of_atoms": 0.167, "formation_energy_eV_per_atom": -2.395, "structure_is_from": "the Materials Project"}], "energy_above_that_mixture_meV_per_atom": 9}, "structure": {"cell": {"a": 8.513, "b": 14.741, "c": 8.51, "beta": 109.49}, "sites": [["Ba", "4i", 0.2583, 0, 0.745], ["Ba", "8j", 0.2434, 0.3381, 0.7448], ["Te", "2a", 0, 0, 0], ["Te", "4g", 0, 0.3308, 0], ["Te", "4h", 0, 0.1664, 0.5], ["Se", "2d", 0, 0.5, 0.5]], "relaxed_in": "r²SCAN+rVV10", "before_relaxation": {"source": "a calculated one from the Alexandria database", "space_group": "C2/m", "cell": {"a": 8.601, "b": 14.896, "c": 8.594, "beta": 109.49}, "sites": [["Ba", "4i", 0.2581, 0, 0.745], ["Ba", "8j", 0.2437, 0.338, 0.745], ["Te", "2a", 0, 0, 0], ["Te", "4g", 0, 0.3312, 0], ["Te", "4h", 0, 0.1664, 0.5], ["Se", "2d", 0, 0.5, 0.5]]}}, "notes_on_the_results": {"notes": ["Through its 5 Te and 1 Se, each Ba shares edges with 12 Ba, and corners with 6 Ba (Ba–Se/Te–Ba 176 to 180°).", "The relaxed crystal is itself among the listed phases, one from Alexandria.", "No moments survive from a start with parallel spins.", "The band gap is indirect, from Γ to the zone-boundary point k = (0.5, 0.5, −0.5). The least direct gap lies at the zone-boundary point k = (0, 1, 0). Here k is in the reciprocal axes of the conventional cell."]}, "run_times": {"relaxation_and_ground_state": ["The learned potential PET-MAD, first guess at the structure, which DFT may not use (12 atoms): 12 s on 4 vCPUs (AMD EPYC).", "r²SCAN+rVV10 single point, 2 runs (12 atoms): 12 s (18 k-points) and 20 s (3×3×3 k-mesh, spin-polarised) on 4 vCPUs (AMD EPYC).", "r²SCAN+rVV10 relaxation, 2 runs (12 atoms): 13 s (3×3×3 k-mesh, 4 steps) and 15 s (100 k-points, 2 steps) on 16 vCPUs (AMD EPYC).", "r²SCAN+rVV10 single point with band energies, 3 runs (12 atoms, 3×3×3 k-mesh): from 11 s (bands at 34 k-points) to 18 s (bands at 75 k-points) on 16 vCPUs (AMD EPYC), summing to 41 s.", "r²SCAN+rVV10+SOC single point with band energies, 2 runs (12 atoms, 18 k-points): 17 s (bands at 11 k-points) and 26 s (with a search for the band edges over many further k-points) on 16 vCPUs (AMD EPYC).", "Together these used 33 vCPU-minutes."]}}